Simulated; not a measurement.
{"formula": "RbH2PO4", "space_group": "I-42d", "property": "the elastic constants, and the bulk, shear and Young's moduli, in a hybrid", "method": {"name": "small strains in a hybrid, starting from the crystal as relaxed in B3LYP", "program": "dft", "run_in": "B3LYP", "in_general": "The crystal is strained slightly along each independent direction, in the hybrid that relaxed it and its own magnetic order. Each cell's atoms are relaxed on a coarse k-mesh, and r²SCAN's change of stress on a fine one corrects for that, except in a magnetic or correlated insulator, or where a strain nearly closes r²SCAN's gap. The moduli are Hill's means at 0 K. The DFT code relaxes the crystal and each strained cell's atoms, and gives the stresses. Our own scripts combine them and fit the constants.", "caveats": ["In the real crystal, the H of each of the shortest hydrogen bonds lies in one of two places at random. Here it lies midway between them."]}, "structure": {"cell": {"a": 7.69, "c": 7.403}, "sites": [["Rb", "4a", 0, 0, 0], ["H", "8d", 0.3691, 0.25, 0.125], ["P", "4b", 0, 0, 0.5], ["O", "16e", 0.0941, 0.6354, 0.8694]], "relaxed_in": "B3LYP", "starting_structure": "a calculated one from the Materials Project"}, "values": {"bulk_modulus_in_GPa": null, "shear_modulus_in_GPa": null, "Young's_modulus_in_GPa": null}, "notes_on_the_results": {"notes": ["There are no elastic constants in B3LYP. The strained cells are first relaxed in r²SCAN, from the hybrid's structure. There a strain of about 1% moves atoms by up to 0.27 Å, too far for the stresses to be taken as linear in it, and one cell gains 12 meV per atom by that. So in that functional, and at that lattice, the crystal is very soft along that motion, or unstable."]}, "run_times": {"this_calculation": ["r²SCAN relaxation in a fixed cell for the elastic constants, 5 runs (16 atoms, 5×5×5 k-mesh): from 14 s (3 steps) to 2.3 min (22 steps) on 16 vCPUs, summing to 7.1 min."]}}